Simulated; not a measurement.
{"title": "H₂O breaking the Si–O back bond of (*O)₂SiF₂, on amorphous SiO₂ with 4.1 OH per nm² (after 1 HF), at site 1", "sort": "cleavage of a back bond", "process": "chemical etching, by neutral molecules or atoms in a vacuum, with no ions, light or solvent", "equation": "(*O)₂SiF₂ + H₂O(g) → (*O)SiF₂(OH) + *OH", "notation": "A star marks an atom that is bound to the rest of the solid, a dot a dangling bond, and (g) one molecule or atom in the gas.", "surface": "amorphous SiO₂ with 4.1 OH per nm². On the reacting Si atom, F took the place of OH. The surface had already been through (*O)₃SiF + HF(g) → (*O)₂SiF₂ + *OH. Each earlier step gave the lowest such product that a search found, whatever its barrier. The values are those of this slab's site 1 alone, and a glass's other sites can differ widely, even with the same formula.", "molecules": ["H₂O, water"], "series": [{"series": "A molecule breaks one of a surface atom's bonds (the proton's relay: none; the surface: amorphous SiO₂ with 4.1 OH per nm²; the site: 1; the bond: to *O (a back bond); the atom's end groups: F₂; the atom's bonds to the solid: 2; the earlier steps: 1 × HF)", "what_changes": "the etchant", "here": "H₂O"}, {"series": "A molecule breaks one of a surface atom's bonds (the etchant: H₂O; the surface: amorphous SiO₂ with 4.1 OH per nm²; the site: 1; the bond: to *O (a back bond); the atom's end groups: F₂; the atom's bonds to the solid: 2; the earlier steps: 1 × HF)", "what_changes": "the proton's relay", "here": "none"}, {"series": "A molecule breaks one of a surface atom's bonds (the etchant: H₂O; the proton's relay: none; the atom's end groups: F₂; the atom's bonds to the solid: 2; the earlier steps: 1 × HF; the kind of bond: one to the solid)", "what_changes": "the surface and its site, and where an atom has unlike bonds the one that breaks", "here": "amorphous SiO₂ with 4.1 OH per nm²; site 1; (*O)₂SiF₂; bond to *O (a back bond)"}, {"series": "A molecule breaks one of a surface atom's bonds (the etchant: H₂O; the proton's relay: none; the surface: amorphous SiO₂ with 4.1 OH per nm²; the site: 1; the atom's end groups at first: F; the kind of bond: one to the solid; the earlier steps' gas: HF)", "what_changes": "the number of earlier steps on that atom", "here": "1, (*O)₂SiF₂, bond to *O (a back bond)"}], "method": {"slab": "The slab was cut from a glass that the learned potential PET-MAD-S 1.6 quenched from the melt, and that r²SCAN+rVV10 relaxed to zero stress. Its lower part is held, and the cut bonds there are capped with H or OH. That potential chose which silanols to condense, and annealed the top, and r²SCAN+rVV10 then chose among several forms. For this record DFT relaxed all but the 34 held atoms of the slab's 102 (Si₂₉H₁₂O₅₉F₂), in a periodic cell of 12.05 by 12.04 Å at 91° (1.45 nm²) that is 27.5 Å high.", "dft": "Plane-wave PAW DFT in our DFT code, with a cutoff of 570 eV (around which the plane waves fade out), the Γ point alone, Gaussian smearing of 0.01 eV and a dipole correction. Each gas is one molecule in a box, at the same cutoff. Structures were converged on r²SCAN+rVV10's own forces, to 0.03 eV/Å unless a doubt says otherwise, by our optimiser, in which a learned potential only chooses the next point. Each energy is then a single point with a search for lower electronic states, magnetic ones included. The values in HSE06-D3(BJ), rev-vdW-DF2, RPBE and ωB97M-V are such single points on r²SCAN+rVV10's structures, and not those methods' own minima or saddles. RPBE has no dispersion term, so can put a state that dispersion binds, as it does a large adsorbed molecule, far too high. VASP 6.6.1 repeated r²SCAN+rVV10's single points, with its own PAW datasets and a cutoff of 600 eV.", "search": "Paths were searched with the potential PET-MAD (PET-MAD-S 1.6, learned from r²SCAN without spin), with D3(BJ) added. From 2 choices of reacting atoms it relaxed 179 poses with the bonds half made, tried to climb from 26 of them to saddles, and drove the bonds from 16 other starts, and found 41 paths, repeats included. 5 of the lowest paths were then tried in DFT. The record gives one that runs downhill from the gas if there is one, and otherwise the lowest, preferring those without side reactions. Each saddle has a negative curvature in DFT, and was followed down on both sides. A lower path, or another reaction altogether, may exist. Any barrier between the gas and the path's start wasn't searched for in DFT. Beside those counts, a second search from 40 new starts, with another learned potential, offered DFT two further paths. The lowest product was also sought by a second search, from new starts.", "clusters": "A value “on a cluster” is the slab's in ωB97M-V, plus the named method's less ωB97M-V's on H6F2O3Si2, which is cut from each structure around the reacting atoms, with H on its 4 cut bonds. A gas is its own cluster. Those runs are our DFT code's, all-electron and scalar-relativistic, with the functionals in x2c-TZVPPall with added diffuse functions, and with no counterpoise correction. CCSD(T) is on restricted Hartree–Fock orbitals, with a frozen core and frozen natural orbitals, in x2c-TZVPPall, and MP2 adds the step to x2c-QZVPPall with diffuse functions, without extrapolating. Whatever the cluster leaves out, such as most of a molecule's binding by dispersion, stays the hybrid's. As a test of the cut, the change from r²SCAN+rVV10 to ωB97M-V in the barrier differs by 0.04 eV between cluster and slab, or 3% of that value. The lowest product has a cluster of its own, around its reacting atoms and any other changed bonds, which is cut from the surface before the step too. No test of that cut is given.", "zero_point_terms": "They are harmonic, from the vibrations of 9 atoms at and around the reacting bonds, with all the others held.", "warnings": "The optimiser's points go through the program's interface for dynamics, which can warn of a trajectory's energy whenever the search jumps to an unrelated structure. A real change of electronic state at a given structure shows against its single point, and is then listed as a doubt."}, "known_errors": ["Where 17 saddles from the same search were set against experiments, mostly for small molecules on silicon and metals, r²SCAN+rVV10's energy from the gas was off by 0.38 eV on average (70% of their mean size), and too low in 16. Against seven measured activation energies of eliminations from silanes, halodisilanes and germanes in the gas, r²SCAN+rVV10 with zero-point terms was off by 0.18 eV on average (8%), and missed our mark on the changes between like reactions (0.28 eV off, or about 100% of their mean size). On those molecules ωB97M-V (7%) and CCSD(T) (5%) met our marks. The highest step of one atom's removal didn't predict the measured activation energies of eight whole etches of Si and SiO₂, and missed our mark. Three of those, all by halogens or their atoms, had a stage for which no path to a stable product was found, and the other five were off by 0.8 eV on average (about 80%).", "In a random 44 steps with a whole barrier, a harder search from another seed moved that by a mean 0.04 eV (3%), and lowered no highest saddle by over 0.05 eV, but in two it found only a barrier 0.3 or 0.5 eV (5 or 48%) higher. Of eight with a partial or stray path, it lowered one by 1.05 eV (75% of those barriers' mean). Of 11 with no barrier, it gave a saddle in one. ", "Energies are electronic ones, extrapolated to no smearing, with no zero-point, thermal or entropy terms and no spin–orbit coupling. They hold for this slab and coverage, and the slab's size wasn't varied for this case.", "A surface that earlier steps prepared may not be in its lowest form. "], "doubts": ["This is one patch of 1.5 nm² of one glass, whose sites differ from each other and from other patches'. It has strained small rings, and hollows about 5 Å deep."], "reacting_bonds": {"mechanism_searched": "The reacting Si atom gains OH, and the O atom from which it parts gains H.", "site_and_mechanism": "directly", "bonds_to_form": ["Si74–O103", "O77–H104"], "bonds_to_break": ["O103–H104", "Si74–O77"]}, "outcome": "One saddle was found on the path.", "values": [{"quantity": "barrier", "definition": "The energy of the saddle less that of the adsorbed complex. The path itself starts 0.37 eV above the latter, and no barrier between those two was calculated.", "eV": {"r²SCAN+rVV10": 1.23, "CCSD(T) on a cluster": 1.43, "HSE06-D3(BJ)": 1.32, "rev-vdW-DF2": 1.21, "RPBE": 1.44, "ωB97M-V": 1.33, "r²SCAN+rVV10 in VASP": 1.22}, "agreement": "The slab's 4 methods with dispersion span 0.12 eV, or 10% of r²SCAN+rVV10's value.", "zero_point_term_to_add_eV": {"r²SCAN+rVV10": -0.11}}, {"quantity": "saddle's energy from the gas", "definition": "The energy of the saddle less that of the reactants apart. It's negative where the saddle lies below the gas's level.", "eV": {"r²SCAN+rVV10": 0.51, "CCSD(T) on a cluster": 0.77, "HSE06-D3(BJ)": 0.62, "rev-vdW-DF2": 0.54, "RPBE": 1.11, "ωB97M-V": 0.65, "r²SCAN+rVV10 in VASP": 0.49}, "agreement": "The slab's 4 methods with dispersion agree on the sign, and span 0.14 eV, or 27% of r²SCAN+rVV10's value. RPBE, without dispersion, has the same sign as r²SCAN+rVV10.", "zero_point_term_to_add_eV": {"r²SCAN+rVV10": -0.01}}, {"quantity": "reverse barrier", "definition": "The energy of the saddle less that of the path's end.", "eV": {"r²SCAN+rVV10": 0.71, "CCSD(T) on a cluster": 0.86, "HSE06-D3(BJ)": 0.73, "rev-vdW-DF2": 0.67, "RPBE": 0.8, "ωB97M-V": 0.79, "r²SCAN+rVV10 in VASP": 0.71}, "agreement": "The slab's 4 methods with dispersion span 0.12 eV, or 17% of r²SCAN+rVV10's value.", "zero_point_term_to_add_eV": {"r²SCAN+rVV10": -0.08}}, {"quantity": "adsorption energy", "definition": "The energy of the adsorbed complex less that of the reactants apart. It's negative where the gas binds, before it reacts. Only places near the reacting sites were searched.", "eV": {"CCSD(T) on a cluster": -0.67, "HSE06-D3(BJ)": -0.7, "rev-vdW-DF2": -0.67, "RPBE": -0.33, "ωB97M-V": -0.67, "r²SCAN+rVV10 in VASP": -0.73}, "zero_point_term_to_add_eV": {"r²SCAN+rVV10": 0.1}}, {"quantity": "reaction energy", "definition": "The energy of the path's end less that of the reactants apart. It's negative where the step releases energy. The product is the minimum in which this path ends, and may not be the lowest.", "eV": {"r²SCAN+rVV10": -0.2, "CCSD(T) on a cluster": -0.09, "HSE06-D3(BJ)": -0.11, "rev-vdW-DF2": -0.13, "RPBE": 0.31, "ωB97M-V": -0.14, "r²SCAN+rVV10 in VASP": -0.22}, "agreement": "The slab's 4 methods with dispersion agree on the sign, and span 0.09 eV, or 45% of r²SCAN+rVV10's value. RPBE, without dispersion, has the opposite sign to r²SCAN+rVV10.", "zero_point_term_to_add_eV": {"r²SCAN+rVV10": 0.08}}, {"quantity": "reaction energy to the lowest product found", "definition": "The same equation's energy, to the lowest product of a separate search over sites and conformers, which a learned potential proposed and DFT relaxed. No path to that product was calculated. This case's series take this value. Its route or site: directly. In it Si74 is bonded to F101, F100, O77 and O103; O78 is bonded to H104 and Si71; O103 is bonded to H105 and Si74; H104 is bonded to O78.", "eV": {"r²SCAN+rVV10": -0.51, "CCSD(T) on a cluster": -0.4, "HSE06-D3(BJ)": -0.46, "rev-vdW-DF2": -0.46, "RPBE": -0.13, "ωB97M-V": -0.44, "r²SCAN+rVV10 in VASP": -0.52}, "agreement": "The slab's 4 methods with dispersion agree on the sign, and span 0.07 eV, or 14% of r²SCAN+rVV10's value. RPBE, without dispersion, has the same sign as r²SCAN+rVV10."}], "rate_constants": {"about": "log₁₀ of rates in s⁻¹ over one saddle at one site, by harmonic transition-state theory. Each takes its method's energies, and r²SCAN+rVV10's quantum vibrations of the atoms that the zero-point terms cover, with those under 50 cm⁻¹ raised to that. The spread is that of the methods with dispersion. It isn't the whole error, since tunnelling, other paths, anharmonic motion and the other atoms' entropy are left out. None is given where a barrier is too low for the theory, or from a molecule that the method binds by under 3kT. They haven't been checked against measurements, and aren't rates of growth or etching.", "tables": [{"of": "From the gas over the saddle. It's for a free site and an ideal gas at 1 Torr, and holds while adsorbed molecules mostly desorb again. None is given where they would mostly fill the site.", "rates": [{"celsius": 25, "log10_per_second": {"r²SCAN+rVV10": null, "CCSD(T) on a cluster": -10.5, "HSE06-D3(BJ)": null, "rev-vdW-DF2": -6.6, "RPBE": -16.3, "ωB97M-V": -8.6}}, {"celsius": 250, "log10_per_second": {"r²SCAN+rVV10": -2.8, "CCSD(T) on a cluster": -5.2, "HSE06-D3(BJ)": -3.8, "rev-vdW-DF2": -3.0, "RPBE": -8.6, "ωB97M-V": -4.2}, "spread_in_decades": 2.4}, {"celsius": 600, "log10_per_second": {"r²SCAN+rVV10": -0.9, "CCSD(T) on a cluster": -2.3, "HSE06-D3(BJ)": -1.5, "rev-vdW-DF2": -1.0, "RPBE": -4.3, "ωB97M-V": -1.7}, "spread_in_decades": 1.4}]}, {"of": "From the adsorbed complex over the saddle. The molecule can desorb instead, so this doesn't rank gases by how readily they react.", "rates": [{"celsius": 25, "log10_per_second": {"r²SCAN+rVV10": -6.7, "CCSD(T) on a cluster": -10.1, "HSE06-D3(BJ)": -8.2, "rev-vdW-DF2": -6.4, "RPBE": -10.2, "ωB97M-V": -8.3}, "spread_in_decades": 3.7}, {"celsius": 250, "log10_per_second": {"r²SCAN+rVV10": 1.3, "CCSD(T) on a cluster": -0.6, "HSE06-D3(BJ)": 0.5, "rev-vdW-DF2": 1.5, "RPBE": -0.7, "ωB97M-V": 0.4}, "spread_in_decades": 2.1}, {"celsius": 600, "log10_per_second": {"r²SCAN+rVV10": 5.6, "CCSD(T) on a cluster": 4.4, "HSE06-D3(BJ)": 5.1, "rev-vdW-DF2": 5.7, "RPBE": 4.4, "ωB97M-V": 5.0}, "spread_in_decades": 1.3}]}, {"of": "Backwards from the path's end over the saddle.", "rates": [{"celsius": 25, "log10_per_second": {"r²SCAN+rVV10": 1.5, "CCSD(T) on a cluster": -1.0, "HSE06-D3(BJ)": 1.2, "rev-vdW-DF2": 2.2, "RPBE": 0.0, "ωB97M-V": 0.2}, "spread_in_decades": 3.2}, {"celsius": 250, "log10_per_second": {"r²SCAN+rVV10": 6.0, "CCSD(T) on a cluster": 4.6, "HSE06-D3(BJ)": 5.8, "rev-vdW-DF2": 6.4, "RPBE": 5.2, "ωB97M-V": 5.3}, "spread_in_decades": 1.8}, {"celsius": 600, "log10_per_second": {"r²SCAN+rVV10": 8.4, "CCSD(T) on a cluster": 7.6, "HSE06-D3(BJ)": 8.3, "rev-vdW-DF2": 8.7, "RPBE": 7.9, "ωB97M-V": 8.0}, "spread_in_decades": 1.1}]}]}, "states": {"about": "All of these are r²SCAN+rVV10's, unless a key names another method. An atom's number is its place in the cell, and a bonded neighbour is any atom within about 1.3 times the sum of the covalent radii, which at a saddle can be a mere contact. Energies count from the surface before the step, with any arriving gas far away. An imaginary wavenumber is from DFT's curvature along a direction that the optimiser's model gave, so its size is a lower limit. Stiff vibrations are the harmonic ones above 1300 cm⁻¹, of the atoms around the reacting bonds alone. A slab's gap and edges are those of the whole thin slab at its k-points, surface states and underside included, so they aren't the material's own. Where a molecule has no bound empty level, its LUMO is a state of its box. The dipole is the whole cell's, and is positive where its positive end is on top.", "in_order": [{"state": "the surface before the step", "is": "a minimum", "lengths_Å": {"Si74–O77": 1.61}, "bonded_neighbours_Å": {"Si74": "F100 1.57, F101 1.58, O78 1.59, O77 1.61", "O77": "Si74 1.61, Si69 1.62"}, "bader_charges_e": {"Si74": 3.38, "O77": -1.67}, "gap_eV": {"r²SCAN+rVV10": 6.34, "HSE06-D3(BJ)": 7.43}, "band_edges_from_the_vacuum_eV": {"r²SCAN+rVV10": {"highest_filled": -8.04, "lowest_empty": -1.7}, "HSE06-D3(BJ)": {"highest_filled": -8.97, "lowest_empty": -1.54}}, "dipole_e_Å": -0.29, "angles_deg": {"Si74–O77–Si69": 133}}, {"state": "the arriving gas", "is": "a molecule of H₂O", "lengths_Å": {"O103–H104": 0.96}, "stiff_vibrations_per_cm": [1643, 3811, 3912], "bonded_neighbours_Å": {"O103": "H104 0.96, H105 0.96", "H104": "O103 0.96"}, "bader_charges_e": {"O103": -1.14, "H104": 0.57}, "homo_lumo_gap_eV": {"r²SCAN+rVV10": 7.22, "HSE06-D3(BJ)": 7.97}}, {"state": "the adsorbed complex", "is": "a minimum off the path, the lowest that was found with the gas whole, which may lie at another site", "lengths_Å": {"O103–H104": 0.97, "O103–H93": 1.67, "H104–O98": 1.87}, "stiff_vibrations_per_cm": [1652, 3623, 3841], "bonded_neighbours_Å": {"H93": "O92 0.99", "O98": "H99 0.96, Si79 1.64", "O103": "H105 0.96, H104 0.97", "H104": "O103 0.97"}, "bader_charges_e": {"H93": 0.67, "O98": -1.43, "O103": -1.21, "H104": 0.62, "sum over the atoms from the gas": 0.02}, "gap_eV": {"r²SCAN+rVV10": 6.28, "HSE06-D3(BJ)": 7.41}, "dipole_e_Å": -0.33}, {"state": "the path's start", "is": "a minimum", "energy_eV": -0.35, "lengths_Å": {"Si74–O103": 1.99, "O77–H104": 2.24, "O103–H104": 0.97, "Si74–O77": 1.65}}, {"state": "the saddle", "is": "a saddle", "energy_eV": 0.51, "lengths_Å": {"Si74–O103": 1.7, "O77–H104": 1.21, "O103–H104": 1.2, "Si74–O77": 1.97}, "angles_deg": {"H104–O103–Si74": 87, "O77–Si74–O103": 72, "O103–H104–O77": 126, "Si74–O77–H104": 75}, "imaginary_wavenumber_per_cm": 1095, "stiff_vibrations_per_cm": [1952, 3312], "bonded_neighbours_Å": {"Si74": "F100 1.58, F101 1.62, O78 1.64, O103 1.70, O77 1.97", "O77": "H104 1.21, Si69 1.61, Si74 1.97", "O103": "H105 0.99, H104 1.20, Si74 1.70", "H104": "O103 1.20, O77 1.21"}, "bader_charges_e": {"Si74": 3.37, "O77": -1.58, "O103": -1.43, "H104": 0.67, "sum over the atoms from the gas": -0.08}, "gap_eV": {"r²SCAN+rVV10": 6.44, "HSE06-D3(BJ)": 7.56}, "dipole_e_Å": -0.57}, {"state": "the path's end", "is": "a minimum", "energy_eV": -0.2, "lengths_Å": {"Si74–O103": 1.59, "O77–H104": 0.96, "O103–H104": 2.38, "Si74–O77": 3.03}, "stiff_vibrations_per_cm": [3489, 3729], "bonded_neighbours_Å": {"Si74": "F100 1.57, F101 1.58, O103 1.59, O78 1.63", "O77": "H104 0.96, Si69 1.60", "O103": "H105 0.97, Si74 1.59", "H104": "O77 0.96"}, "bader_charges_e": {"Si74": 3.37, "O77": -1.49, "O103": -1.51, "H104": 0.66, "sum over the atoms from the gas": -0.18}, "gap_eV": {"r²SCAN+rVV10": 6.39, "HSE06-D3(BJ)": 7.5}, "dipole_e_Å": -0.49}]}, "structures": {"about": "Positions in Å of the reacting groups and the atoms that hold them, with the vacuum along +z. The minima and saddles are r²SCAN+rVV10's. The slab is periodic in its plane, so two bonded atoms may be printed a cell apart.", "the path's start": "Si69 6.31 -0.87 14.40; Si74 7.98 1.25 15.78; O77 6.74 0.59 14.93; O78 9.13 0.09 15.34; F100 7.89 1.00 17.34; F101 9.00 2.47 15.46; O103 6.70 2.75 15.96; H104 6.19 2.76 15.13; H105 7.16 3.62 15.97", "the saddle": "Si69 6.33 -0.92 14.43; Si74 8.23 1.11 16.25; O77 6.80 0.48 15.06; O78 9.25 0.14 15.40; F100 7.61 0.34 17.48; F101 9.35 2.00 16.99; O103 7.33 2.45 15.74; H104 6.71 1.69 15.05; H105 7.69 3.36 15.57", "the path's end": "Si69 6.25 -0.70 14.39; Si74 8.95 1.50 16.50; O77 6.47 0.79 14.92; O78 9.56 0.28 15.62; F100 7.89 0.89 17.48; F101 10.10 2.08 17.41; O103 8.41 2.62 15.51; H104 6.57 1.59 14.40; H105 8.28 3.57 15.67"}, "run_times": ["r²SCAN+rVV10 relaxation in our DFT code, with the learned potential PET-MAD choosing the steps, 14 runs (100 to 105 atoms): 40 to 237 s each on 16 vCPUs (AMD EPYC).", "r²SCAN+rVV10 single point in our DFT code, with a search for lower electronic states, 17 runs (100 to 105 atoms): 43 to 137 s each on 16 vCPUs (AMD EPYC, Intel Xeon).", "search for the lowest product with the learned potential PET-MAD and D3(BJ), 2 runs (102 to 105 atoms): 647 to 851 s each on 16 vCPUs (AMD EPYC).", "r²SCAN+rVV10 relaxation of a molecule in our DFT code, with the learned potential PET-MAD choosing the steps, 2 runs (2 to 3 atoms): 11 to 12 s each on 8 vCPUs (AMD EPYC).", "r²SCAN+rVV10 single point of a molecule in our DFT code, with a search for lower electronic states, 2 runs (2 to 3 atoms): 12 to 17 s each on 8 vCPUs (AMD EPYC).", "relaxations with the learned potential PET-MAD and D3(BJ) (102 atoms): 536 s on 8 vCPUs (AMD EPYC).", "search for the step's paths with the learned potential PET-MAD and D3(BJ) (105 atoms): 7,312 s on 16 vCPUs (AMD EPYC).", "starts for a second search with the learned potential PET-MAD and D3(BJ) (105 atoms): 484 s on 8 vCPUs (AMD EPYC).", "searches for saddles and their ends with a learned potential, and not DFT (105 atoms): 49 s on one shared H100.", "single points on a second search's paths with the learned potential PET-MAD and D3(BJ) (105 atoms): 110 s on 4 vCPUs (Intel Xeon).", "r²SCAN+rVV10 search for saddles and their ends in our DFT code, with the learned potential PET-MAD choosing the steps (105 atoms): 964 s on 16 vCPUs (AMD EPYC).", "first guesses at the step's saddles with the learned potential PET-MAD and D3(BJ) (105 atoms): 365 s on 16 vCPUs (AMD EPYC).", "relaxations with a learned potential, and not DFT (105 atoms): 53 s on one shared H100.", "checks of the proposed structures with the learned potential PET-MAD and D3(BJ) (105 atoms): 25 s on 8 vCPUs (AMD EPYC).", "rev-vdW-DF2 single point in our DFT code, with a search for lower electronic states, 2 runs (102 to 105 atoms): 41 to 47 s each on 16 vCPUs (AMD EPYC).", "RPBE single point in our DFT code, with a search for lower electronic states, 2 runs (102 to 105 atoms): 37 to 38 s each on 16 vCPUs (AMD EPYC).", "HSE06-D3(BJ) single point in our DFT code, with a search for lower electronic states, 2 runs (102 to 105 atoms): 12 to 13 s each on one H200.", "ωB97M-V single point in our DFT code, with a search for lower electronic states, 2 runs (102 to 105 atoms): 24 to 29 s each on one H200.", "rev-vdW-DF2 single point of a molecule in our DFT code, with a search for lower electronic states (3 atoms): 13 s on 8 vCPUs (AMD EPYC).", "RPBE single point of a molecule in our DFT code, with a search for lower electronic states (3 atoms): 6 s on 8 vCPUs (AMD EPYC).", "HSE06-D3(BJ) single point of a molecule in our DFT code, with a search for lower electronic states (3 atoms): 12 s on 8 vCPUs (AMD EPYC).", "ωB97M-V single point of a molecule in our DFT code, with a search for lower electronic states (3 atoms): 32 s on 8 vCPUs (AMD EPYC).", "rev-vdW-DF2 single points on 3 structures in our DFT code, with a search for lower electronic states (105 atoms): 101 s on 16 vCPUs (AMD EPYC).", "RPBE single points on 3 structures in our DFT code, with a search for lower electronic states (105 atoms): 122 s on 16 vCPUs (AMD EPYC).", "HSE06-D3(BJ) single points on 3 structures in our DFT code, with a search for lower electronic states (105 atoms): 35 s on one H200.", "ωB97M-V single points on 3 structures in our DFT code, with a search for lower electronic states (105 atoms): 83 s on one H200.", "r²SCAN+rVV10 force constants by finite differences in our DFT code, 4 runs (102 to 105 atoms): 353 to 672 s each on 16 vCPUs (AMD EPYC).", "r²SCAN+rVV10 force constants by finite differences in our DFT code (3 atoms): 34 s on 8 vCPUs (AMD EPYC).", "single points of a molecule or a capped cluster in HSE06-D3(BJ), ωB97M-V, r²SCAN+rVV10, in a triple-zeta basis, in our DFT code, 7 runs (3 to 13 atoms): 4 to 10 s each on 8 vCPUs (AMD EPYC, AMD EPYC 9755, Intel Xeon).", "CCSD(T) of a molecule or a capped cluster in a triple-zeta basis, with MP2 in a quadruple-zeta one, in our DFT code, 6 runs (10 to 13 atoms): 18 to 53 s each on 16 vCPUs (AMD EPYC, AMD EPYC 9755).", "CCSD(T) of a molecule or a capped cluster in a triple-zeta basis, with MP2 in a quadruple-zeta one, in our DFT code (3 atoms): 4 s on 8 vCPUs (AMD EPYC)."]}